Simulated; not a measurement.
{"formula": "Mg8Zn2Ga3", "space_group": "Cmmm", "property": "Bader charges", "method": {"name": "r²SCAN, with Bader's analysis of the density", "program": "our DFT code", "known_error": "In our tests on over 100 crystals, our DFT code's and VASP's mean charges of an element differed by 0.01 e in the median, and by about 0.3 e at most, in perchlorates, where our DFT code's match a calculation with all the electrons."}, "notes": ["Sites are numbered by element in the order of the structure's list, and are given only where an element's atoms differ by 0.05 e or more.", "A Bader charge is not an oxidation state: in a salt it's usually smaller, and in an alloy it also counts how the atoms share the space.", "Our own script averages the atoms' charges, and gives any maximum of the density on a bond between two like atoms of a non-metal or metalloid to those atoms.", "Electrons between the atoms, as in an electride, count as an atom's unless the density has a maximum there."], "values": {"mean_charges_e": {"Mg": 1.44, "Zn": -2.58, "Ga": -2.11}, "charges_of_unlike_sites_e": {"Mg1": 1.41, "Mg2": 1.47, "Mg3": 1.43, "Ga1": -1.32, "Ga2": -2.5}, "mean_basin_volumes_Å3": {"Mg": 8.4, "Zn": 44.1, "Ga": 39.0}}, "structure": {"cell": {"a": 9.212, "b": 12.796, "c": 4.627}, "sites": [["Mg", "4i", 0, 0.1292, 0], ["Mg", "4i", 0, 0.37, 0], ["Mg", "8q", 0.2403, 0.1281, 0.5], ["Zn", "4j", 0, 0.2552, 0.5], ["Ga", "2c", 0.5, 0, 0.5], ["Ga", "4g", 0.2456, 0, 0]], "relaxed_in": "r²SCAN", "starting_structure": "a calculated one from the Alexandria database"}, "ground_state": {"method": "r²SCAN", "program": "our DFT code", "energy_above_hull_meV_per_atom": 104, "magnetic_order": "none"}, "run_times": {"this_property": ["Our DFT code, r²SCAN single point with Bader charges (13 atoms, 336 k-points): 18 s on 16 vCPUs (Intel Xeon)."]}}